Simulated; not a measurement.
{"formula": "Sr3Pd4Sb4", "space_group": "Pmmm", "property": "electric field gradients and quadrupole couplings", "method": {"name": "r²SCAN+rVV10", "program": "our DFT code", "known_error": "In our tests on 74 crystals, 83 quadrupole couplings of various elements lay typically 10% from the measured ones, and within 25% four times in five, though small ones can be far off."}, "notes": ["The gradients are for atoms at rest. Vzz is the tensor's principal value of largest size. A coupling is the size of eQVzz/h, for the isotope's tabulated quadrupole moment Q (Stone, IAEA, INDC(NDS)-0833, 2021). A site's number counts its element's sites in the structure's order.", "Spin–orbit coupling is left out, which can move the gradients at and beside Sb. In our tests it moved some heavy elements' by next to nothing, and Bi's in Bi₂Se₃ by over half."], "caution": "Some of these results are doubtful; see the notes after them.", "structure": {"cell": {"a": 4.462, "b": 4.602, "c": 13.437}, "sites": [["Sr", "1a", 0, 0, 0], ["Sr", "2r", 0, 0.5, 0.3029], ["Pd", "1c", 0, 0, 0.5], ["Pd", "1h", 0.5, 0.5, 0.5], ["Pd", "2s", 0.5, 0, 0.1918], ["Sb", "2s", 0.5, 0, 0.3859], ["Sb", "2t", 0.5, 0.5, 0.107]], "relaxed_in": "r²SCAN+rVV10", "starting_structure": "a calculated one from the Open Quantum Materials Database"}, "values": {"sites": {"Sr1": {"Vzz_1e21_V_per_m2": 2.02, "asymmetry": 0.15, "isotope": "87Sr", "quadrupole_coupling_size_MHz": 14.9, "highest_NQR_line_MHz": 2.48}, "Sr2": {"Vzz_1e21_V_per_m2": 1.14, "asymmetry": 0.12, "isotope": "87Sr", "quadrupole_coupling_size_MHz": 8.43, "highest_NQR_line_MHz": 1.4}, "Pd1": {"Vzz_1e21_V_per_m2": 3.17, "asymmetry": 0.14, "isotope": "105Pd", "quadrupole_coupling_size_MHz": 50.5, "highest_NQR_line_MHz": 15.1}, "Pd2": {"Vzz_1e21_V_per_m2": 3.38, "asymmetry": 0.51, "isotope": "105Pd", "quadrupole_coupling_size_MHz": 53.9, "highest_NQR_line_MHz": 15.5}, "Pd3": {"Vzz_1e21_V_per_m2": 9.89, "asymmetry": 0.38, "isotope": "105Pd", "quadrupole_coupling_size_MHz": 158, "highest_NQR_line_MHz": 46.1}, "Sb1": {"Vzz_1e21_V_per_m2": 9.59, "asymmetry": 0.57, "Vzz_axis": "along c (towards a neighbouring Pd)", "isotope": "121Sb", "quadrupole_coupling_size_MHz": 126, "highest_NQR_line_MHz": 35.7}, "Sb2": {"Vzz_1e21_V_per_m2": 29.2, "asymmetry": 0.05, "Vzz_axis": "along c", "isotope": "121Sb", "quadrupole_coupling_size_MHz": 384, "highest_NQR_line_MHz": 115}}}, "ground_state": {"method": "r²SCAN+rVV10", "program": "our DFT code", "energy_above_hull_meV_per_atom": 10, "magnetic_order": "none"}, "notes_on_the_results": {"notes": ["By Löwdin's projections, Sb1's p orbital along the axis of Vzz holds 1.09 electrons, and the two across it 1.25 each on average; Sb2's p orbital along the axis of Vzz holds 0.99 electrons, and the two across it 1.33 each on average. These counts move charge from anions to cations, so they compare only between sites with like neighbours, and to about 0.03 electron. In our tests such counts followed large changes of a gradient, but not always those of about 10%.", "The gradient at Pd1, Pd2 and Pd3 is what is left of large parts that cancel. In our repeats of gradients over 0.3 × 10²¹ V/m² that passed our other checks, our DFT code's and VASP's sizes differed by over a quarter at 3 of 36 sites of Pd and 12 of 55 of Pt.", "At Sr1, Sr2, Pd1, Pd2 and Pd3, a coarser mesh of k-points may change the gradient by up to a quarter, or by 0.04 × 10²¹ V/m² where it is small.", "The remaining notes are on the crystal's structure and ground state.", "The crystal lies 10 meV per atom above another structure of this formula, one from Alexandria in space group Immm."]}, "run_times": {"this_property": ["Our DFT code, r²SCAN+rVV10 single point with electric field gradients, 2 runs (11 atoms): 9 s (324 k-points) and 24 s (672 k-points) on 16 vCPUs.", "Our DFT code, r²SCAN+rVV10 single point (11 atoms, 324 k-points): 25 s on 16 vCPUs (Intel Xeon).", "Together these used 15 vCPU-minutes."]}}